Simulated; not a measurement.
{"formula": "Tb3CuSnS7", "space_group": "P6_3", "property": "Bader charges", "method": {"name": "r²SCAN, with Bader's analysis of the density", "program": "our DFT code", "known_error": "In our tests on ten compounds of lanthanides with 4f in the core, our DFT code's charge on the lanthanide was 0.03 to 0.08 e higher than VASP's, and no other element's differed by more."}, "notes": ["Sites are numbered by element in the order of the structure's list, and are given only where an element's atoms differ by 0.05 e or more.", "A Bader charge is not an oxidation state: in a salt it's usually smaller, and in an alloy it also counts how the atoms share the space.", "Our own script averages the atoms' charges, and gives any maximum of the density on a bond between two like atoms of a non-metal or metalloid to those atoms.", "The values leave out spin–orbit coupling.", "The remaining notes are on the crystal's structure and ground state.", "Tb is calculated as trivalent, with its 4f electrons held in the core, so their moment and levels are left out. Its PAW file is pslibrary's, regenerated with an added f projector that was set by agreement with VASP.", "r²SCAN puts Cu's and Ag's filled d levels too high, so such a compound's gap is typically 0.6 to 1.1 eV too narrow, and can close.", "The ground state's values with spin–orbit coupling are our DFT code's without it, plus the changes that VASP finds in r²SCAN, since our DFT code can't add it with our PAW files that hold 4f electrons in the core."], "structure": {"cell": {"a": 9.756, "c": 6.251}, "sites": [["Tb", "6c", 0.1522, 0.3601, 0], ["Cu", "2a", 0, 0, 0.1122], ["Sn", "2b", "1/3", "2/3", 0.4342], ["S", "2b", "1/3", "2/3", 0.815], ["S", "6c", 0.0829, 0.5615, 0.2555], ["S", "6c", 0.1152, 0.2604, 0.5802]], "relaxed_in": "r²SCAN", "starting_structure": "a calculated one from the Materials Project"}, "values": {"mean_charges_e": {"Tb": 1.98, "Cu": 0.38, "Sn": 1.62, "S": -1.13}, "charges_of_unlike_sites_e": {"S1": -1.09, "S2": -1.08, "S3": -1.2}, "mean_basin_volumes_Å3": {"Tb": 16.3, "Cu": 13.5, "Sn": 16.1, "S": 25.6}}, "ground_state": {"method": "r²SCAN", "program": "our DFT code", "energy_above_hull_meV_per_atom": 1, "magnetic_order_without_4f_moments": "none"}, "run_times": {"this_property": ["Our DFT code, r²SCAN single point with Bader charges (24 atoms, 96 k-points): 18 s on 16 vCPUs (AMD EPYC)."]}}